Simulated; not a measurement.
{"property": "XPS core-level shifts at a defect", "host": "zinc-blende GaP", "formula": "GaP", "space_group": "F-43m", "defect": "a vacancy of P", "symbol": "v_P(+1)", "charge": 1, "series": ["Core-level shifts of the host's atoms around native defects in zinc-blende GaP"], "method": "Every value is calculated by DFT, and not measured, in the plane-wave PAW program VASP 6.6.1. The cell has 216 sites, on a lattice from r²SCAN in our DFT code, with one mean-value k-point, a cutoff of 410 eV, a finer grid for the density than usual and the PAW files Ga_GW and P_GW. The Ga that gets a hole has Ga_d_GW instead, whose d shell is in the valence, both with the hole and without, but not in the relaxation or the table of atoms. The start is the lowest state of this charge in an earlier search of many sites, shapes and spins, in r²SCAN and HSE06. Its relaxation is in the meta-GGA r²SCAN, as a closed shell. That state's bonds, charges and core levels are used to choose at most three atoms, within 5.5 Å of the defect. On that structure, r²SCAN, the screened hybrid HSE06 and the GGA PBEsol give each one's binding energy as the difference of two total energies (ΔSCF), without and with a whole core hole. Its electron leaves the cell, the valence electrons relax, and the atoms and the other core electrons are held. The hole has no spin, and there is no spin–orbit coupling. Such an energy holds a constant of the PAW file, so only its shift is given, from a reference in the same supercell. Our own code aligns each cell with the perfect one by its far atoms' core levels, and takes out the potential of a charged defect's images, as Kumagai and Oba's point charges (Phys. Rev. B 89, 195205) in the crystal's calculated static permittivity. Bader charges are from critic2, with the smooth valence density summed in the whole density's basins, so they can differ from all-electron ones. The warm-ups start from neutral atoms' density, which in a charged cell draws a harmless warning from VASP's mixer (BRMIX).", "definitions": "A positive shift is to a higher binding energy. It's that between two peaks of one sample, with one Fermi level, in the limit of few defects. A defect that moves the Fermi level also moves all the peaks together, which isn't counted. A charged defect's own potential is counted, with no screening by free carriers or by a nearby defect of the other sign. The initial-state part is from the Kohn–Sham core level in the ground state, and the screening part is the rest, which is negative where the electrons screen the hole better than at the reference. The final state is the one that an SCF with a closed shell reached, and there are no satellites, widths or intensities. Few atoms lie beside a dilute defect, so a shift doesn't show that its peak could be seen. A small v is a vacancy.", "lab_check": "This method missed its lab check, whose mark was a mean miss of 25%. On 36 shifts of a host's atom with one or two known bonds changed, r²SCAN's mean miss was 0.63 eV, or 56% of the measured shifts' mean size (59% in HSE06 and 52% in PBEsol). Of the 34 that were measured at 0.3 eV or more, it gave 33 the right sign and 1 almost no shift, but it gave the smaller shift of Si–H in silicon the wrong sign. All are lines of O, C, Si, Ge or As, so no metal's line was checked, and none was measured at a lone defect in a bulk crystal. They are of the same bond at a surface, at an interface or in a film, where its strain, screening and charge differ. Our shift was too large in 13 of the 14 where our defect was charged (mostly O–H), and too small in 15 of the 22 where it was neutral. On 6 shifts between two forms of a guest, mostly in heavily doped or implanted samples, r²SCAN's mean miss was 2.55 eV (89%), with every sign right. Most of that miss is from two shifts in SiO₂ between forms of opposite charge, which it made about 2.5 times too large.", "known_error": "In our tests in r²SCAN, a cell about twice as large moved 35 shifts at 16 charged defects by a mean 0.02 eV (1.5% of their mean size) and at most 0.08, and 12 shifts at 6 neutral ones by a mean 0.04 eV (6%) and at most 0.15, at a deep defect in silicon. A cutoff of 600 eV with harder PAW files for the light elements moved 20 shifts by a mean 0.01 eV (0.7%). Like atoms' core levels in the perfect cells differ by up to 0.04 eV, and mostly by under 0.01, so a shift of under 0.1 eV means little. Searching 61 defects again, with three times the random moves, found a lower state at 7 of their 183 stable charges (4%).", "notes": ["Any electrons in the empty site are counted in its neighbours' Bader charges, and can be shared out unevenly among like atoms, so only their sum is reliable.", "With one k-point, atoms that should be alike beside a deep defect in silicon can differ in their places and shifts, and the most shifted of them is the one given. This host has shown the same error.", "In our tests on a few gas molecules, the frozen core of this PAW file for P made P 2p shifts about 8% larger than all-electron ΔSCF's in PySCF."], "lines": [{"line": "Ga 2p", "atom": "Ga1", "which": "the Ga whose bonds the defect changes most, or one of several such, which is on or near a site of its own, 2.1 Å from the nearest part of the defect", "neighbours_in_r²SCAN": "3 P at 2.38 to 2.44 Å", "Bader_charge_in_r²SCAN_e": 0.52, "against": "the line of Ga in the perfect crystal", "shift_eV": {"r²SCAN": 0.05, "HSE06": 0.12, "PBEsol": 0.06}, "agreement_between_methods": "The three methods don't settle the sign, as at least one is within 0.1 eV of zero. They span 0.07 eV.", "parts_in_r²SCAN_eV": {"initial_state": 0.27, "screening": -0.22}, "alignment_and_images_included_in_r²SCAN_eV": 0.15, "reference_sites_in_r²SCAN": [{"neighbours": "4 P at 2.36 Å", "Bader_charge_e": 0.8}]}, {"line": "P 2p", "atom": "P13", "which": "of the P at and around the defect, the one with the largest initial-state shift, which is on or near a site of its own, 3.9 Å from the nearest part of the defect", "neighbours_in_r²SCAN": "4 Ga at 2.31 to 2.39 Å", "Bader_charge_in_r²SCAN_e": -0.78, "against": "the line of P in the perfect crystal", "shift_eV": {"r²SCAN": 0.42, "HSE06": 0.44, "PBEsol": 0.39}, "agreement_between_methods": "The three methods agree on the sign. They span 0.05 eV, or 12% of their mean size.", "parts_in_r²SCAN_eV": {"initial_state": 0.45, "screening": -0.03}, "alignment_and_images_included_in_r²SCAN_eV": 0.14, "reference_sites_in_r²SCAN": [{"neighbours": "4 Ga at 2.36 Å", "Bader_charge_e": -0.8}]}, {"line": "Ga 2p", "atom": "Ga4", "which": "of the Ga at and around the defect, the one with the largest initial-state shift, which is on or near a site of its own, 2.7 Å from the nearest part of the defect", "neighbours_in_r²SCAN": "3 P at 2.31 Å", "Bader_charge_in_r²SCAN_e": 0.72, "against": "the line of Ga in the perfect crystal", "shift_eV": {"r²SCAN": 0.68, "HSE06": 0.78, "PBEsol": 0.62}, "agreement_between_methods": "The three methods agree on the sign. They span 0.16 eV, or 23% of their mean size.", "parts_in_r²SCAN_eV": {"initial_state": 0.85, "screening": -0.17}, "alignment_and_images_included_in_r²SCAN_eV": 0.15, "reference_sites_in_r²SCAN": [{"neighbours": "4 P at 2.36 Å", "Bader_charge_e": 0.8}]}], "structure_in_r²SCAN": {"shape": "A 4-fold site of P is empty.", "largest_force_eV_per_Å": 0.03, "triplet_above_the_closed_shell_at_this_structure_and_k_point_eV": 1.6, "primitive_cell_Å": ["2.7260 -2.7260 0.0000", "-2.7260 0.0000 -2.7260", "2.7260 2.7260 0.0000"], "supercell_matrix": [[-3, -6, -3], [-3, 0, 3], [-3, 0, -3]], "nearest_image_Å": 16.4}, "run_times": ["r²SCAN relaxation in VASP, with core levels and a triplet's single point (215 atoms): 972 s on 16 vCPUs (AMD EPYC).", "r²SCAN relaxation of the perfect cell in VASP, with core levels (216 atoms): 505 s on 16 vCPUs (AMD EPYC).", "r²SCAN single point in VASP, and its Bader charges in critic2, 2 runs (215 to 216 atoms): 703 to 823 s each on 16 vCPUs (AMD EPYC).", "r²SCAN single points without a core hole and with each, in VASP, from a semilocal warm-up, 5 runs (215 to 216 atoms): 877 to 1,376 s each on 16 vCPUs (AMD EPYC, Intel Xeon).", "HSE06 single point without a core hole, in VASP, from a semilocal warm-up, 5 runs (215 to 216 atoms): 1,782 to 2,426 s each on 16 vCPUs (AMD EPYC, Intel Xeon).", "HSE06 single point with a core hole, in VASP, from a semilocal warm-up, 5 runs (215 to 216 atoms): 1,848 to 2,580 s each on 16 vCPUs (AMD EPYC, Intel Xeon).", "PBEsol single points without a core hole and with each, in VASP, from a semilocal warm-up, 5 runs (215 to 216 atoms): 366 to 580 s each on 16 vCPUs (AMD EPYC).", "PBEsol single point without a core hole, in VASP, from a semilocal warm-up (216 atoms): 176 s on 16 vCPUs (Intel Xeon)."]}